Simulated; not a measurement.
{"formula": "Ca8PtN4", "space_group": "F-43m", "property": "elastic stiffness", "method": {"name": "r²SCAN, from the stresses under strains of about 1% with the atoms relaxed, at 0 K", "program": "dft", "known_error": "In our tests of r²SCAN on semiconductors and insulators without moments, the bulk modulus was typically 6% from the measured one (167 crystals), and the shear modulus 4%, mostly too high (57)."}, "notes": ["The constants are the independent ones, in Voigt's notation.", "The first three moduli are a polycrystal's, as Hill's means of Reuss's and Voigt's bounds, and they give the sound speeds and the Debye temperature. The hydrostatic bulk modulus is a single crystal's, in the limit of zero pressure. The minimum conductivity is Cahill's estimate of what vibrations alone would carry in the same solid fully disordered, at high temperature, and isn't the crystal's.", "An elastically stable crystal can still have unstable vibrations.", "The values leave out spin–orbit coupling.", "The remaining notes are on the crystal's structure and ground state.", "With spin–orbit coupling a gap in r²SCAN is usually too narrow, so it needn't be nearer the real one than the gap without."], "structure": {"cell": {"a": 10.546}, "sites": [["Ca", "16e", 0.1454, 0.1454, 0.1454], ["Ca", "16e", 0.608, 0.608, 0.608], ["Pt", "4a", 0, 0, 0], ["N", "16e", 0.3765, 0.3765, 0.3765]], "relaxed_in": "r²SCAN", "starting_structure": "a calculated one from the Alexandria database"}, "values": {"bulk_modulus_GPa": 52.9, "shear_modulus_GPa": 11.4, "young_modulus_GPa": 31.9, "poisson_ratio": 0.4, "elastically_stable": true, "elastic_constants_GPa": {"C11": 61.1, "C12": 48.8, "C44": 17.2}, "density_g_per_cm3": 3.24, "hydrostatic_bulk_modulus_GPa": 52.9, "bulk_modulus_bounds_GPa": [52.9, 52.9], "shear_modulus_bounds_GPa": [10.0, 12.8], "universal_anisotropy_index": 1.4, "bulk_over_shear_modulus": 4.65, "young_moduli_along_x_y_z_GPa": [17.8, 17.8, 17.8], "linear_compressibilities_along_x_y_z_per_TPa": [6.3, 6.3, 6.3], "longitudinal_sound_speed_km_per_s": 4.59, "transverse_sound_speed_km_per_s": 1.87, "mean_sound_speed_km_per_s": 2.12, "debye_temperature_K": 224, "minimum_lattice_thermal_conductivity_W_per_m_K": 0.58}, "ground_state": {"method": "r²SCAN", "program": "dft", "energy_above_hull_meV_per_atom": 88, "magnetic_order": "none"}, "notes_on_the_results": {"notes": ["The remaining notes are on the crystal's structure and ground state.", "At its size, the gap in r²SCAN is typically 20 to 40% too narrow, by our tests, and can be under half the real one."]}, "run_times": {"this_property": ["r²SCAN relaxation in a fixed cell for the elastic constants, 3 runs (13 atoms, 6×6×6 k-mesh): from 9 s (1 step) to 23 s (4 steps) on 16 vCPUs (AMD EPYC), summing to 53 s.", "r²SCAN single point for the elastic constants (13 atoms, 6×6×6 k-mesh): 17 s on 4 vCPUs (AMD EPYC).", "Together these used 15 vCPU-minutes."]}}